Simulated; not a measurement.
{"formula": "Ag2BiZnF8", "space_group": "P2/m", "property": "band gap and magnetic moments under pressure", "method": {"name": "r²SCAN, from cells of slightly less and more volume with the shape and atoms relaxed, at 0 K", "program": "dft", "known_error": "In our tests of r²SCAN on nine mostly stiff crystals without moments, the gap's dE/d ln V was on average 1.0 eV from the measured one and its dE/dP 7 meV per GPa, though a soft crystal's error per GPa can be many times that, and those tests say nothing of a magnet's slopes."}, "notes": ["The slopes leave out spin–orbit coupling, which can change them.", "The remaining notes are on the crystal's structure and ground state.", "r²SCAN can choose the wrong magnetic order, or give one to a crystal that really has none."], "caution": "The crystal's structure or ground state is in some doubt; see the notes after the results.", "values": {"gap_slope_with_pressure_meV_per_GPa": -128, "gap_slope_with_log_volume_eV": 2.22, "least_direct_gap_slope_with_log_volume_eV": 2.33, "log_moment_slope_with_log_volume": 0.09, "hydrostatic_bulk_modulus_GPa": 17.3}, "structure": {"cell": {"a": 4.47, "b": 7.002, "c": 5.442, "beta": 96.62}, "sites": [["Ag", "2i", 0, 0.2665, 0], ["Bi", "1g", 0.5, 0, 0.5], ["Zn", "1h", 0.5, 0.5, 0.5], ["F", "2m", 0.0495, 0, 0.2465], ["F", "2n", 0.1122, 0.5, 0.275], ["F", "4o", 0.4127, 0.2672, 0.7218]], "relaxed_in": "r²SCAN", "starting_structure": "a calculated one from the Alexandria database"}, "ground_state": {"method": "r²SCAN", "program": "dft", "energy_above_hull_meV_per_atom": 78, "band_gap_eV": 0.14, "band_gap_with_spin_orbit_eV": 0.15, "magnetic_order": "ferromagnetic", "kind_of_order_is_decided_in_this_method": false}, "notes_on_the_results": {"notes": ["With 1% less and more volume (steps of 0.01 in ln V), and the shape and atoms relaxed, in the same magnetic order, the pressure changes by +0.21 and −0.14 GPa, which is a bulk modulus of 17.3 GPa. Each 1% of volume changes a by 1.26%, b by −0.25% and c by −0.03%, and the angles too.", "The r²SCAN gap changes by −23 meV when squeezed and by +22 meV when stretched, so dE/d ln V is 2.22 eV and dE/dP is −128.2 meV per GPa.", "The least direct gap changes by −24 meV when squeezed and by +23 meV when stretched, so its dE/d ln V is 2.33 eV and its dE/dP is −134.8 meV per GPa.", "The integral of the spin density's size, which is 0.09 μB per atom, changes by −0.09% when squeezed and by +0.08% when stretched, so d ln m/d ln V is 0.09. The net moment doesn't change.", "The remaining notes are on the crystal's structure and ground state.", "The magnetic order is undecided, since the lowest states are too close to rank with confidence.", "The gap depends on the order: in r²SCAN and on the same k-points, another state, with opposed spins and no net moment, has a gap that is 0.10 eV wider.", "Without a U, the gap in r²SCAN of a compound with moments on an open d shell can be several times too narrow."]}, "run_times": {"this_property": ["r²SCAN relaxation in a fixed cell, 9 runs (12 atoms, 224 k-points, spin-polarised): from 15 s (1 step) to 32 s (5 steps) on 16 vCPUs (AMD EPYC), summing to 3.4 min.", "r²SCAN single point with band energies, 3 runs (12 atoms, 224 k-points, bands at 224 k-points, spin-polarised): 22 to 24 s each on 16 vCPUs (AMD EPYC), summing to 69 s.", "Together these used 73 vCPU-minutes."]}}